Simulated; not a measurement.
{"formula": "Sb2S3", "space_group": "Pnma", "property": "a first look at the phonon spectrum and its stability", "method": {"name": "harmonic phonons in a learned potential, starting from the crystal as relaxed in r²SCAN+rVV10", "program": "the learned potential PET-MAD", "settings": {"potential": "PET-MAD"}, "run_in": "PET-MAD", "by_quantity": ["standard entropy: PET-MAD, harmonic, on a structure that the potential relaxed and DFT didn't, at 298 K", "heat capacity: PET-MAD, harmonic, at constant volume, on a structure that the potential relaxed and DFT didn't, at 298 K", "highest phonon at Γ without LO–TO splitting: PET-MAD, harmonic, on a structure that the potential relaxed and DFT didn't"], "in_general": "The potential, and not DFT, relaxes the crystal. Force constants come from moving each atom in a supercell. A potential has no electric fields or spins, so the LO–TO splitting is missing. In PET-MAD, 14 of 217 non-magnetic crystals known at room temperature have imaginary modes, and nine in ten of the stable ones' entropies lie within 8% of measured ones (CRC Handbook; Robie and Hemingway, 1995). The potential gives the forces, and no DFT is run. Our own scripts relax the crystal, and find the force constants and frequencies at the calculated wavevectors. phonopy interpolates, and the scripts sum over its modes.", "caveats": ["The potential has no electric fields, so a polar insulator's LO–TO splitting is missing, and the top of its spectrum may be too low. PET-MAD learned no dispersion forces, so the low modes that move whole layers, chains or molecules are unsure."]}, "notes": ["Harmonic phonons in the learned potential PET-MAD, which learned r²SCAN, from moving each atom in a supercell at least 7 Å across. The potential itself relaxed the crystal, to 26.06 Å³ per atom, and every value here is for that structure, which DFT didn't relax. The potential has no electric fields, so a polar insulator's LO–TO splitting is missing, and the top of its spectrum may be too low. PET-MAD learned no dispersion forces, so the low modes that move whole layers, chains or molecules are unsure.", "Dispersion: every mode's frequency in cm⁻¹ along three lines from Γ, in the reciprocal axes of the conventional cell, up to the wave that doubles the primitive cell. A point with * is interpolated. On a superlattice under 10 Å across, a low mode with * can be off by half or more, as one was in HfVGe."], "caution": "Some of these results are doubtful; see the notes after them.", "values": {"has_no_imaginary_phonon_by_a_learned_potential": true, "lowest_optical_phonon_at_Γ_(negative_if_imaginary)_by_a_learned_potential_in_cm⁻¹": 23, "highest_phonon_at_Γ_without_the_LO_shift_by_a_learned_potential_in_cm⁻¹": 335, "lowest_phonon_among_the_waves_that_double_the_cell_(negative_if_imaginary)_by_a_learned_potential_in_cm⁻¹": 16, "most_imaginary_phonon_(negative_or_0_if_there_is_none)_by_a_learned_potential_in_cm⁻¹": 0, "top_of_the_phonon_spectrum_by_a_learned_potential_in_cm⁻¹": 339, "mean_phonon_frequency_by_a_learned_potential_in_cm⁻¹": 164, "ratio_of_the_lowest_phonon_gap's_upper_edge_to_its_lower_(1_if_there_is_no_gap)_by_a_learned_potential": 1, "zero-point_energy_by_a_learned_potential_in_meV_per_atom": 30.6, "vibrational_entropy_at_298_K_by_a_learned_potential_in_J/(K·mol_of_atoms)": 36.8, "harmonic_heat_capacity_at_298_K_by_a_learned_potential_in_J/(K·mol_of_atoms)": 23.4}, "structure": {"cell": {"a": 11.479, "b": 3.842, "c": 11.214}, "sites": [["Sb", "4c", 0.0289, 0.25, 0.1732], ["Sb", "4c", 0.3526, 0.25, 0.965], ["S", "4c", 0.0496, 0.25, 0.6223], ["S", "4c", 0.2046, 0.25, 0.3091], ["S", "4c", 0.376, 0.25, 0.5608]], "relaxed_in": "r²SCAN+rVV10", "starting_structure": "a measured one from the Crystallography Open Database"}, "notes_on_the_results": {"notes": ["Stability: no mode is imaginary at the wavevectors that were calculated. Between them the interpolation dips to 16i cm⁻¹ in a few modes, which is probably its own error.", "At Γ the optical modes are at 23, 30, 35, 41, 42, 42, 45, 46, 48, 56, 56, 56, 61, 67, 76, 79, 88, 98, 104, 113, 117, 119 (×2), 120, 122, 149, 152, 181, 182, 183, 186, 193, 196, 201, 204, 204, 205, 211, 214, 224, 224, 247, 248, 250, 251, 261, 267, 280, 295, 298, 303, 304, 305, 311, 312, 326 and 335 cm⁻¹. The whole spectrum's top is 339 cm⁻¹.", "On the zone's boundary, where a wave doubles the cell, the lowest mode at each point is 16 cm⁻¹ at q = (1/2, 0, 0), 25 cm⁻¹ at q = (0, 0, 1/2), 25 cm⁻¹ at q = (1/2, 0, 1/2), 34 cm⁻¹ at q = (0, 1/2, 0), 35 cm⁻¹ at q = (1/2, 1/2, 0), 37 cm⁻¹ at q = (0, 1/2, 1/2) and 37 cm⁻¹ at q = (1/2, 1/2, 1/2). The softest has 76% of its kinetic energy on Sb and 24% on S, and moves the atoms mostly along b. Sb moves furthest. Here q is in the reciprocal axes of the conventional cell.", "The spectrum has no gap wider than 6 cm⁻¹.", "The mean frequency is 164 cm⁻¹. By element it is 99 for Sb and 208 for S. At 298 K the root-mean-square displacement along one axis, averaged over all directions, is 0.213 Å for Sb and 0.194 Å for S. No displacement here counts as a value, and each may be far off, since they rest on the longest waves, which the interpolation makes too soft.", "The zero-point energy is 30.6 meV per atom, and the vibrational free energy, with it, is −32 meV per atom at 298 K, −176 at 600 K and −427 at 1000 K. At 298 K the entropy is 36.8 and the heat capacity at constant volume 23.4 J/(K·mol of atoms), which is 94% of 3R. These leave out anharmonicity, thermal expansion and any part of the electrons or spins.", "Along (ζ, 0, 0), ζ = 0: 0 (×3), 23, 30, 35, 41, 42 (×2), 45, 46, 48, 56, 56, 56, 61, 67, 76, 79, 88, 98, 104, 113, 117, 119 (×2), 120, 122, 149, 152, 181, 182, 183, 186, 193, 196, 201, 204, 204, 205, 211, 214, 224, 224, 247, 248, 250, 251, 261, 267, 280, 295, 298, 303, 304, 305, 311, 312, 326, 335; ζ = 1/4*: 9, 10, 13, 21, 28, 34, 41, 42, 42, 44, 46, 47, 56, 56, 56, 59, 70, 77, 78, 86, 99, 103, 114, 117, 118, 119, 120, 122, 150, 152, 181, 182, 183, 185, 194, 196, 203, 204, 205, 205, 212, 214, 224, 224, 249, 249, 249, 252, 262, 266, 282, 294, 297, 298, 305, 307, 311, 312, 331, 337; ζ = 1/2: 16 (×2), 21 (×2), 26 (×2), 41 (×2), 43 (×2), 47 (×2), 56 (×2), 57 (×2), 74 (×2), 82 (×2), 101 (×2), 116 (×2), 118 (×2), 121 (×2), 151 (×2), 182 (×2), 184 (×2), 194 (×2), 205 (×2), 205 (×2), 213 (×2), 224 (×2), 249 (×2), 252 (×2), 263 (×2), 289 (×2), 297 (×2), 307 (×2), 311 (×2), 337 (×2).", "Along (0, ζ, 0), ζ = 0: as above; ζ = 1/4*: 23, 33, 35, 35, 37, 41, 50, 53, 54, 56, 80 (×2), 80, 81, 86, 92, 93, 94, 96, 99, 108, 111, 118, 119, 119, 120, 140, 142, 165, 167, 171, 173, 183, 184, 205, 205, 206, 209, 210, 211, 224, 225, 225, 226, 238, 238, 240, 241, 249, 259, 267, 269, 283, 291, 294, 301, 306, 309, 313, 315; ζ = 1/2: 34 (×2), 35 (×2), 58 (×2), 64 (×2), 76 (×2), 77 (×2), 81 (×2), 83 (×2), 98 (×2), 98 (×2), 117 (×2), 118 (×2), 132 (×2), 132 (×2), 147 (×2), 160 (×2), 195 (×2), 197 (×2), 213 (×2), 213 (×2), 228 (×2), 228 (×2), 240 (×2), 243 (×2), 249 (×2), 255 (×2), 288 (×2), 293 (×2), 310 (×2), 310 (×2).", "Along (0, 0, ζ), ζ = 0: as above; ζ = 1/4*: 15i, 11, 16, 20, 25, 34, 41, 42, 46, 46, 47, 48, 55, 55, 56, 61, 66, 66, 92, 96, 100, 106, 114, 117, 118, 119, 129 (×2), 151, 153, 181, 182, 185, 185, 192, 194, 205, 205, 208, 213, 215, 216, 224, 224, 248, 251, 251, 255, 270, 271, 281, 293, 296, 305, 308, 310, 311, 317, 331, 334; ζ = 1/2: 25 (×2), 26 (×2), 30 (×2), 40 (×2), 41 (×2), 46 (×2), 56 (×2), 58 (×2), 64 (×2), 94 (×2), 111 (×2), 117 (×2), 120 (×2), 134 (×2), 153 (×2), 184 (×2), 184 (×2), 191 (×2), 205 (×2), 214 (×2), 218 (×2), 224 (×2), 252 (×2), 253 (×2), 276 (×2), 293 (×2), 307 (×2), 310 (×2), 313 (×2), 331 (×2)."], "on_the_method": {"caveats": ["Stability: no mode is imaginary at the wavevectors that were calculated. Between them the interpolation dips to 16i cm⁻¹ in a few modes, which is probably its own error."]}}, "run_times": {"this_calculation": ["The learned potential PET-MAD, relaxation, and finite-displacement phonons in a supercell (160 atoms, 120 displacements): 47 s on 4 vCPUs (Intel Xeon).", "phonopy, phonon spectrum and thermal properties from given force constants (20 atoms): 2 s on 4 vCPUs (Intel Xeon).", "phonopy, phonon dispersion from given force constants (20 atoms): 1 s on 4 vCPUs (Intel Xeon).", "Together these used 3.3 vCPU-minutes."]}}